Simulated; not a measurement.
{"formula": "Li6Be3(BO3)4", "space_group": "P-1", "property": "Bader charges", "method": {"name": "r²SCAN, with Bader's analysis of the density", "program": "our DFT code", "known_error": "In our tests on over 100 crystals, our DFT code's and VASP's mean charges of an element differed by 0.01 e in the median, and by about 0.3 e at most, in perchlorates, where our DFT code's match a calculation with all the electrons."}, "notes": ["A Bader charge is not an oxidation state: in a salt it's usually smaller, and in an alloy it also counts how the atoms share the space.", "Our own script averages the atoms' charges, and gives any maximum of the density on a bond between two like atoms of a non-metal or metalloid to those atoms.", "The remaining notes are on the crystal's structure and ground state.", "The gap in r²SCAN is typically 20 to 30% too narrow, by our tests."], "values": {"mean_charges_e": {"Li": 0.9, "Be": 1.76, "B": 2.42, "O": -1.7}, "mean_basin_volumes_Å3": {"Li": 3.0, "Be": 1.4, "B": 1.5, "O": 15.4}}, "structure": {"cell": {"a": 4.647, "b": 8.99, "c": 11.304, "alpha": 105.11, "beta": 101.41, "gamma": 103.43}, "sites": [["Li", "2i", 0.1098, 0.122, 0.4206], ["Li", "2i", 0.2073, 0.6187, 0.1651], ["Li", "2i", 0.2293, 0.9171, 0.2175], ["Li", "2i", 0.2618, 0.1012, 0.0655], ["Li", "2i", 0.2917, 0.3803, 0.5426], ["Li", "2i", 0.3669, 0.5457, 0.811], ["Be", "2i", 0.1565, 0.7344, 0.9394], ["Be", "2i", 0.2699, 0.1881, 0.7044], ["Be", "2i", 0.3542, 0.7267, 0.6462], ["B", "2i", 0.1781, 0.3872, 0.2996], ["B", "2i", 0.2462, 0.9404, 0.8097], ["B", "2i", 0.2753, 0.7937, 0.4224], ["B", "2i", 0.2859, 0.3016, 0.9369], ["O", "2i", 0.0146, 0.7229, 0.0571], ["O", "2i", 0.0186, 0.3297, 0.3765], ["O", "2i", 0.0218, 0.1978, 0.584], ["O", "2i", 0.034, 0.4185, 0.1939], ["O", "2i", 0.1179, 0.0299, 0.7441], ["O", "2i", 0.1428, 0.9042, 0.9083], ["O", "2i", 0.3627, 0.3448, 0.836], ["O", "2i", 0.4001, 0.8096, 0.3244], ["O", "2i", 0.4462, 0.7668, 0.5241], ["O", "2i", 0.4864, 0.8899, 0.7768], ["O", "2i", 0.4944, 0.4156, 0.3299], ["O", "2i", 0.495, 0.279, 0.0288]], "relaxed_in": "r²SCAN", "starting_structure": "a measured one from the Crystallography Open Database"}, "ground_state": {"method": "r²SCAN", "program": "our DFT code", "energy_above_hull_meV_per_atom": 0, "magnetic_order": "none"}, "run_times": {"this_property": ["Our DFT code, r²SCAN single point with Bader charges (50 atoms, 96 k-points): 30 s on 16 vCPUs (AMD EPYC)."]}}